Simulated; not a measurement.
{"subject": "Diffusion of F along the Σ5 (310)[001] symmetric tilt boundary of Ta (bcc)", "series": ["Solutes and the host's own atoms diffusing along the Σ5 (310)[001] symmetric tilt boundary of Ta (bcc), in which the moving element changes", "Diffusion of F along grain boundaries of Ta (bcc), in which the boundary changes", "Diffusion of F along the Σ5 (310)[001] symmetric tilt boundary of metals, in which the host changes"], "method": "Plane-wave PAW r²SCAN, at a cutoff of 570 eV, with no spin–orbit coupling, zero-point energy, tunnelling or entropy. The periodic cell has 152 sites and one defect, 9.9 Å from its images. Its size is fixed, as are the atoms at its second boundary, 13.5 Å away. The perfect crystal's cell has 128 sites, and meshes that are about as dense. A learned potential proposed the defect's forms and the hops between them, some of several atoms at once, within about 4.5 Å of the boundary. An optimiser of ours then relaxed on r²SCAN's forces the forms that might be lowest, and the forms and saddles of the lowest routes, aiming at 0.03 eV/Å, on 4 k-points and with a Gaussian smearing of 0.25 eV. Those runs had no spin. Hops in which atoms pass from site to site in a ring round the cell were left out. Each relaxed hop was traced from end to end, in steps that move no atom by more than about 1 Å, so a short one may have no points but its ends and its top. No frequencies were calculated. Each energy is a single point on 21 k-points, with a search for lower electronic states, extrapolated from a smearing of 0.15 eV. There the program solves a few k-points and interpolates to the rest, and the search's trials take a coarser mesh. The other methods are such single points on r²SCAN's deciding structures, on 21 k-points, scaled to their own volume of Ta: PBEsol (510 eV, lengths × 0.9924) and RPBE (510 eV, lengths × 1.0104). Lengths, charges and moments are r²SCAN's. A route is a chain of hops that carries F on without end, at least partly along the named direction, and its migration barrier is its highest point over that defect's lowest form. A guest and its vacancy or extra atom travel together, within about half the cell's width, so routes on which they part are left out. Each activation energy counts from the lowest state in its own cell, so where the boundary binds the mover it can have a higher one than the crystal and still carry more. An activation energy adds the cost of forming that defect from the lowest state of F in the same cell, with the host's atoms taken from or given to the perfect crystal.", "known_errors": "In random cases without a gap, a second search, twice as hard and on another potential, changed the easiest direction's value by 0.03 eV on average (2% of the mean value), and by over 0.1 eV in 4 of 32, and the other direction's by 0.02 eV on average (1% of the mean value), and by over 0.1 eV in 3 of 32. In tests, mostly of metals' grain boundaries, a new search in a cell of about twice the area changed the easiest direction's value by 0.15 eV on average (8% of the mean value), and by over 0.1 eV in 7 of 12, and the other direction's by 0.13 eV on average (6% of the mean value), and by over 0.1 eV in 3 of 11. One ordered boundary or interface at 0 K isn't a real one, which is more disordered and has many routes.", "lab_check": "This sort missed its lab check, of activation energies in metals. Differences between guests in one metal were off by 0.41 eV, or 148% of their measured size. Differences between metals' self-diffusion were off by 0.50 eV, or 54% of their measured size. Most guests' measurements are of the triple product, which includes segregation, and were compared with the route's top over the guest in the perfect crystal. The median of three of our higher-energy boundaries stood for a polycrystal. Each was taken in its easiest direction, though a real polycrystal needs the harder ones too.", "clean_boundary": {"method": "r²SCAN", "crystal": "bcc", "sigma": 5, "disorientation_deg": 36.87, "energy_J_m2": 1.425, "excess_volume_A": 0.3, "work_of_separation_J_m2": 4.27, "roomiest_hole_radius_A": 2.14, "roomiest_hole_radius_in_the_bulk_A": 1.85, "repeat_in_coincidence_cells": 3, "found_by": "A search of 6,943 trials on interatomic potentials, ranked by the learned PET-MAD, varied the grains' slide, the boundary's number of atoms and its repeat, at the crystal's composition. r²SCAN relaxed the lowest candidates, and this is the lowest of those that ended soundly, or the simplest that ties with it. Another form lies within 3% of its energy.", "parted_faces": "That work of separation is to the faces that its cut leaves. "}, "in_the_perfect_crystal": [{"defect": "F on a site", "searched": {"PET-MAD": {"starts": 5, "forms": 1}, "r²SCAN": {"forms": 1}}, "forms": [{"form": "A", "F": {"neighbours_A": {"Ta": [2.22, 2.33, 2.33, 2.33, 2.34]}, "next_atom_beyond_those_A": 3.62, "Voronoi_volume_A3": 15.7, "from_the_nearest_Ta_site_A": 1.31, "Bader_charge_e": -0.85}, "over_the_lowest_form_eV": {"r²SCAN": 0.0}}], "lowest_form_over_the_lowest_state_of_F_here_eV": {"r²SCAN": 1.21, "PBEsol": 1.06, "RPBE": 0.92}}, {"defect": "F in place of Ta, with one Ta vacancy", "not_calculated": "The learned potential put this defect's forms, and any routes that it found, over 1 eV above another's."}, {"defect": "F as an interstitial", "searched": {"PET-MAD": {"starts": 22, "forms": 2, "paths": 105}, "r²SCAN": {"forms": 1, "paths": 5, "further_tops_looked_at": 8}}, "forms": [{"form": "A", "F": {"neighbours_A": {"Ta": [2.07, 2.07, 2.39, 2.4, 2.4, 2.41]}, "next_atom_beyond_those_A": 3.7, "Voronoi_volume_A3": 11.9, "Bader_charge_e": -0.88}, "over_the_lowest_form_eV": {"r²SCAN": 0.0}}], "lowest_form_over_the_lowest_state_of_F_here_eV": {"r²SCAN": 0.0, "PBEsol": 0.0, "RPBE": 0.0}, "main_hops": [{"hop": 1, "between_forms": ["A", "A"], "atoms_that_move_A": [["F", 1.65]], "F_at_the_top": {"neighbours_A": {"Ta": [2.1, 2.11, 2.11, 2.11]}, "next_atom_beyond_those_A": 3.07, "Voronoi_volume_A3": 12.5, "Bader_charge_e": -0.88}, "top_over_its_two_ends_eV": {"r²SCAN": [0.5, 0.5]}, "top_over_the_lowest_form_eV": {"r²SCAN": 0.5}}], "lowest_route_in_any_direction": {"hops_in_a_repeat": 3, "repeat_A": 3.3, "highest_hop": 1, "migration_barrier_eV": {"r²SCAN": 0.5, "PBEsol": 0.45, "RPBE": 0.4}}}], "at_the_boundary": [{"defect": "F on a site", "searched": {"PET-MAD": {"starts": 29, "forms": 13}, "r²SCAN": {"forms": 3}}, "forms": [{"form": "A", "F": {"height_A": 1.5, "neighbours_A": {"Ta": [2.23, 2.27, 2.29, 2.38, 2.46]}, "next_atom_beyond_those_A": 3.54, "Voronoi_volume_A3": 15.6, "from_the_nearest_Ta_site_A": 1.31, "Bader_charge_e": -0.87}, "over_the_lowest_form_eV": {"r²SCAN": 0.0}}], "lowest_form_over_the_lowest_state_of_F_here_eV": {"r²SCAN": 0.54, "PBEsol": 0.44, "RPBE": 0.44}}, {"defect": "F in place of Ta, with one Ta vacancy", "not_calculated": "The learned potential put this defect's forms, and any routes that it found, over 1 eV above another's."}, {"defect": "F as an interstitial", "searched": {"PET-MAD": {"starts": 150, "forms": 40, "paths": 199}, "r²SCAN": {"forms": 1, "paths": 1, "further_tops_looked_at": 2}}, "forms": [{"form": "A", "F": {"height_A": 0.36, "neighbours_A": {"Ta": [2.12, 2.13, 2.19, 2.19]}, "next_atom_beyond_those_A": 2.97, "Voronoi_volume_A3": 14.3, "Bader_charge_e": -0.87}, "over_the_lowest_form_eV": {"r²SCAN": 0.0}}], "lowest_form_over_the_lowest_state_of_F_here_eV": {"r²SCAN": 0.0, "PBEsol": 0.0, "RPBE": 0.0}, "main_hops": [{"hop": 1, "between_forms": ["A", "A"], "atoms_that_move_A": [["F", 2.83]], "F_at_the_top": {"height_A": 0.33, "neighbours_A": {"Ta": [2.16, 2.17, 2.17, 2.42]}, "next_atom_beyond_those_A": 3.01, "Voronoi_volume_A3": 14.1, "Bader_charge_e": -0.87}, "top_over_its_two_ends_eV": {"r²SCAN": [0.77, 0.77]}, "top_over_the_lowest_form_eV": {"r²SCAN": 0.77}}], "lowest_route_along_[001]": {"hops_in_a_repeat": 2, "repeat_A": {"[001]": 1.65, "[1-30]": 5.23}, "highest_hop": 1, "migration_barrier_eV": {"r²SCAN": 0.77, "PBEsol": 0.69, "RPBE": 0.63}}, "lowest_route_along_[1-30]": {"hops_in_a_repeat": 2, "repeat_A": {"[001]": 1.65, "[1-30]": 5.23}, "highest_hop": 1, "migration_barrier_eV": {"r²SCAN": 0.77, "PBEsol": 0.69, "RPBE": 0.63}}}], "result": {"in the perfect crystal": {"carried_in_r²SCAN_by": "F as an interstitial", "activation_energy_eV": {"r²SCAN": 0.5, "PBEsol": 0.45, "RPBE": 0.4}}, "along [001]": {"carried_in_r²SCAN_by": "F as an interstitial", "activation_energy_eV": {"r²SCAN": 0.77, "PBEsol": 0.69, "RPBE": 0.63}}, "along [1-30]": {"carried_in_r²SCAN_by": "F as an interstitial", "activation_energy_eV": {"r²SCAN": 0.77, "PBEsol": 0.69, "RPBE": 0.63}}, "segregation_energy_eV_negative_if_bound": {"r²SCAN": -1.04, "PBEsol": -1.18, "RPBE": -1.13}, "easiest_top_over_the_lowest_state_in_the_perfect_crystal_eV": {"r²SCAN": -0.27, "PBEsol": -0.48, "RPBE": -0.49}, "easiest_direction_less_the_perfect_crystal_eV": {"r²SCAN": 0.27, "PBEsol": 0.25, "RPBE": 0.23}, "agreement": "The methods agree on the sign. In r²SCAN, PBEsol and RPBE the activation energy is higher along the boundary. They span 0.04 eV, or 15% of the largest.", "with_the_segregation_energy_counted": {"about": "That difference plus the segregation energy is the change in the activation energy of the flux of F, while it's dilute and in equilibrium with the perfect crystal. A strongly bound one soon fills its sites, and then gains less.", "easiest_direction_less_the_perfect_crystal_eV": {"r²SCAN": -0.77, "PBEsol": -0.93, "RPBE": -0.9}, "agreement": "The methods agree on the sign. In r²SCAN, PBEsol and RPBE that flux has a lower activation energy along the boundary. They span 0.16 eV, or 17% of the largest."}, "log10_rates": {"about": "The common logarithm of (kT/h) exp(−E/kT), per second, with that activation energy as E. The prefactor is assumed, and entropies and correlation are left out, so it may be off by a few powers of ten.", "at_100_C": {"easiest direction": {"r²SCAN": 2.5, "PBEsol": 3.6, "RPBE": 4.4, "spread": 1.9}, "perfect crystal": {"r²SCAN": 6.1, "PBEsol": 6.8, "RPBE": 7.5, "spread": 1.4}}, "at_400_C": {"easiest direction": {"r²SCAN": 7.4, "PBEsol": 8.0, "RPBE": 8.4, "spread": 1.0}, "perfect crystal": {"r²SCAN": 9.4, "PBEsol": 9.8, "RPBE": 10.2, "spread": 0.8}}}}, "structures": {"of": "F as an interstitial, at the boundary, relaxed in r²SCAN", "cell_A": [[9.9145, 0.0, 0.0], [-3.3048, 10.4508, 0.0], [0.0, 0.0, 27.0863]], "boundary_at_z_A": 13.54, "symbols": "Ta Ta Ta Ta Ta Ta Ta Ta Ta Ta Ta Ta Ta Ta Ta Ta Ta Ta Ta Ta Ta Ta Ta Ta Ta Ta Ta Ta Ta Ta Ta Ta Ta Ta Ta Ta Ta Ta Ta Ta Ta Ta Ta Ta Ta Ta Ta Ta Ta Ta Ta Ta Ta Ta Ta Ta Ta Ta Ta Ta Ta Ta Ta Ta Ta Ta Ta Ta Ta Ta Ta Ta Ta Ta Ta Ta Ta Ta Ta Ta Ta Ta Ta Ta Ta Ta Ta Ta Ta Ta Ta Ta Ta Ta Ta Ta Ta Ta Ta Ta Ta Ta Ta Ta Ta Ta Ta Ta Ta Ta Ta Ta Ta Ta Ta Ta Ta Ta Ta Ta Ta Ta Ta Ta Ta Ta Ta Ta Ta Ta Ta Ta Ta Ta Ta Ta Ta Ta Ta Ta Ta Ta Ta Ta Ta Ta Ta Ta Ta Ta Ta Ta F", "lowest_form_A": [[3.7, 8.57, 0.0], [7.23, 5.45, 0.76], [2.65, 3.88, 0.76], [0.13, 5.2, 1.03], [0.39, 2.35, 1.96], [2.46, 6.86, 2.0], [3.29, 4.25, 25.09], [-0.44, 4.96, 25.13], [0.96, 2.58, 26.05], [1.83, 6.49, 26.32], [6.4, 8.06, 26.33], [4.52, 5.96, 27.08], [2.05, 13.8, 0.0], [5.58, 10.67, 0.76], [1.0, 9.1, 0.76], [-1.52, 10.42, 1.03], [-1.26, 7.58, 1.96], [0.81, 12.08, 2.0], [1.63, 9.47, 25.09], [-2.09, 10.19, 25.13], [-0.7, 7.81, 26.05], [0.17, 11.71, 26.32], [4.75, 13.28, 26.33], [2.87, 11.18, 27.08], [5.48, 7.63, 2.05], [5.13, 4.54, 2.74], [-1.28, 4.45, 3.17], [2.11, 4.32, 3.3], [7.0, 6.51, 4.1], [0.42, 6.51, 4.12], [3.81, 6.53, 4.27], [5.38, 8.65, 5.13], [3.79, 3.34, 5.22], [0.4, 3.34, 5.24], [0.43, 0.25, 6.23], [5.4, 5.48, 6.23], [2.05, 5.44, 6.25], [3.77, 7.59, 7.26], [2.07, 2.32, 7.3], [7.04, 7.56, 7.28], [7.07, 4.46, 8.29], [3.68, 4.46, 8.3], [0.43, 4.38, 8.39], [2.02, 6.5, 9.22], [5.39, 6.52, 9.4], [0.46, 1.3, 9.43], [5.36, 3.47, 10.22], [7.08, 8.6, 10.34], [2.33, 3.24, 10.78], [0.37, 5.41, 11.42], [3.35, 6.13, 11.49], [7.07, 5.45, 11.56], [5.61, 7.72, 12.41], [4.75, 3.89, 12.76], [0.21, 2.35, 12.77], [2.05, 4.46, 13.51], [2.91, 1.86, 13.55], [-0.66, 5.04, 14.25], [3.97, 6.45, 14.26], [6.42, 5.06, 14.6], [5.99, 8.11, 15.69], [4.05, 3.58, 15.56], [1.08, 2.8, 15.58], [1.47, 5.87, 16.26], [7.81, 6.01, 16.69], [4.42, 6.11, 16.86], [-0.4, 3.95, 17.67], [6.15, 3.92, 17.68], [2.77, 3.9, 17.85], [1.23, 1.79, 18.71], [2.81, 7.1, 18.8], [6.19, 7.1, 18.79], [6.19, 10.2, 19.81], [1.2, 4.96, 19.8], [4.55, 5.0, 19.83], [2.84, 2.84, 20.83], [4.54, 8.11, 20.88], [-0.43, 2.88, 20.87], [-0.46, 5.96, 21.85], [2.93, 5.96, 21.87], [6.18, 6.05, 21.95], [4.61, 3.93, 22.81], [1.23, 3.91, 22.97], [6.16, 9.13, 23.0], [1.27, 6.94, 23.78], [-0.46, 1.84, 23.92], [4.3, 7.16, 24.34], [6.29, 5.02, 25.04], [3.82, 12.86, 2.05], [3.48, 9.76, 2.74], [-2.93, 9.68, 3.17], [0.46, 9.55, 3.3], [5.35, 11.74, 4.1], [-1.23, 11.74, 4.12], [2.15, 11.76, 4.27], [3.72, 13.87, 5.13], [2.14, 8.57, 5.22], [-1.25, 8.57, 5.23], [-1.22, 5.48, 6.23], [3.75, 10.71, 6.23], [0.4, 10.67, 6.25], [2.11, 12.81, 7.27], [0.42, 7.55, 7.28], [5.39, 12.78, 7.3], [5.42, 9.7, 8.29], [2.04, 9.7, 8.29], [-1.21, 9.62, 8.38], [0.37, 11.72, 9.25], [3.75, 11.74, 9.42], [-1.18, 6.53, 9.41], [3.7, 8.72, 10.24], [5.41, 13.82, 10.36], [0.72, 8.52, 10.76], [-1.28, 10.63, 11.48], [1.7, 11.42, 11.57], [5.44, 10.67, 11.57], [4.0, 13.06, 12.53], [3.24, 9.19, 12.83], [-1.27, 7.57, 12.57], [0.49, 9.71, 13.57], [1.32, 7.1, 13.51], [-2.25, 10.34, 14.36], [2.28, 11.86, 14.36], [4.8, 10.66, 14.58], [4.59, 13.33, 15.55], [2.62, 8.71, 15.6], [-0.4, 7.97, 15.64], [-0.23, 11.14, 16.34], [6.23, 11.22, 16.77], [2.83, 11.33, 16.88], [-2.06, 9.12, 17.65], [4.51, 9.19, 17.76], [1.15, 9.12, 17.8], [-0.45, 7.01, 18.67], [1.16, 12.32, 18.78], [4.55, 12.35, 18.81], [4.52, 15.41, 19.78], [-0.44, 10.17, 19.78], [2.89, 10.22, 19.83], [1.19, 8.06, 20.83], [2.89, 13.34, 20.86], [-2.08, 8.1, 20.85], [-2.1, 11.18, 21.86], [1.28, 11.19, 21.86], [4.53, 11.27, 21.97], [2.96, 9.15, 22.82], [-0.42, 9.13, 22.96], [4.5, 14.35, 22.99], [-0.38, 12.17, 23.78], [-2.11, 7.07, 23.92], [2.64, 12.38, 24.34], [4.64, 10.25, 25.04], [7.12, 8.26, 13.9]], "top_of_the_easiest_route_A": [[3.7, 8.57, 0.0], [7.23, 5.45, 0.76], [2.65, 3.88, 0.76], [0.13, 5.2, 1.03], [0.39, 2.35, 1.96], [2.46, 6.86, 2.0], [3.29, 4.25, 25.09], [-0.44, 4.96, 25.13], [0.96, 2.58, 26.05], [1.83, 6.49, 26.32], [6.4, 8.06, 26.33], [4.52, 5.96, 27.08], [2.05, 13.8, 0.0], [5.58, 10.67, 0.76], [1.0, 9.1, 0.76], [-1.52, 10.42, 1.03], [-1.26, 7.58, 1.96], [0.81, 12.08, 2.0], [1.63, 9.47, 25.09], [-2.09, 10.19, 25.13], [-0.7, 7.81, 26.05], [0.17, 11.71, 26.32], [4.75, 13.28, 26.33], [2.87, 11.18, 27.08], [5.47, 7.64, 2.05], [5.13, 4.54, 2.74], [-1.29, 4.45, 3.17], [2.1, 4.33, 3.3], [6.99, 6.52, 4.1], [0.41, 6.52, 4.11], [3.79, 6.54, 4.27], [5.36, 8.66, 5.13], [3.77, 3.35, 5.22], [0.38, 3.35, 5.23], [0.41, 0.26, 6.23], [5.38, 5.5, 6.23], [2.03, 5.46, 6.25], [3.74, 7.61, 7.25], [2.05, 2.33, 7.29], [7.02, 7.56, 7.3], [7.04, 4.48, 8.28], [3.65, 4.48, 8.3], [0.41, 4.4, 8.37], [1.98, 6.53, 9.21], [5.33, 6.52, 9.41], [0.42, 1.3, 9.42], [5.33, 3.47, 10.21], [7.04, 8.59, 10.35], [2.3, 3.3, 10.75], [0.31, 5.45, 11.46], [3.22, 6.22, 11.53], [7.1, 5.44, 11.54], [5.56, 7.6, 12.4], [4.77, 4.03, 12.73], [0.22, 2.48, 12.72], [2.07, 4.49, 13.52], [2.91, 1.88, 13.54], [-0.63, 4.99, 14.29], [3.92, 6.56, 14.32], [6.47, 5.24, 14.53], [6.24, 8.03, 15.65], [4.14, 3.6, 15.5], [1.14, 2.81, 15.59], [1.48, 5.87, 16.3], [7.87, 5.97, 16.72], [4.51, 6.09, 16.86], [-0.39, 3.92, 17.65], [6.2, 3.89, 17.65], [2.82, 3.88, 17.82], [1.25, 1.79, 18.72], [2.84, 7.07, 18.79], [6.22, 7.08, 18.8], [6.2, 10.18, 19.82], [1.23, 4.93, 19.79], [4.58, 4.97, 19.82], [2.86, 2.84, 20.83], [4.56, 8.1, 20.87], [-0.41, 2.87, 20.86], [-0.44, 5.95, 21.85], [2.95, 5.95, 21.87], [6.19, 6.04, 21.95], [4.62, 3.92, 22.81], [1.24, 3.9, 22.97], [6.17, 9.12, 23.0], [1.28, 6.94, 23.78], [-0.46, 1.84, 23.92], [4.3, 7.15, 24.34], [6.3, 5.02, 25.04], [3.82, 12.86, 2.04], [3.47, 9.77, 2.74], [-2.94, 9.68, 3.17], [0.45, 9.55, 3.3], [5.34, 11.74, 4.09], [-1.25, 11.74, 4.12], [2.14, 11.77, 4.27], [3.71, 13.88, 5.12], [2.12, 8.58, 5.21], [-1.27, 8.57, 5.23], [-1.25, 5.49, 6.22], [3.73, 10.72, 6.22], [0.38, 10.68, 6.25], [2.08, 12.83, 7.25], [0.39, 7.56, 7.27], [5.37, 12.8, 7.27], [5.38, 9.71, 8.28], [2.0, 9.71, 8.3], [-1.25, 9.62, 8.39], [0.33, 11.73, 9.26], [3.71, 11.78, 9.36], [-1.21, 6.55, 9.4], [3.66, 8.78, 10.26], [5.41, 13.83, 10.33], [0.67, 8.49, 10.82], [-1.27, 10.64, 11.45], [1.71, 11.37, 11.52], [5.31, 10.74, 11.46], [3.97, 13.07, 12.49], [3.06, 9.1, 12.83], [-1.44, 7.6, 12.76], [0.43, 9.72, 13.57], [1.21, 7.08, 13.57], [-2.11, 10.27, 14.53], [2.31, 11.79, 14.3], [4.74, 10.4, 14.73], [4.59, 13.29, 15.47], [2.48, 8.78, 15.6], [-0.51, 8.03, 15.65], [-0.13, 11.15, 16.34], [6.23, 11.21, 16.76], [2.86, 11.34, 16.88], [-2.02, 9.15, 17.7], [4.53, 9.14, 17.72], [1.17, 9.12, 17.87], [-0.41, 6.99, 18.7], [1.18, 12.31, 18.8], [4.58, 12.32, 18.81], [4.54, 15.39, 19.79], [-0.42, 10.16, 19.82], [2.93, 10.2, 19.84], [1.21, 8.05, 20.84], [2.91, 13.33, 20.86], [-2.06, 8.09, 20.87], [-2.09, 11.18, 21.86], [1.3, 11.18, 21.88], [4.54, 11.26, 21.96], [2.97, 9.14, 22.82], [-0.41, 9.12, 22.97], [4.51, 14.35, 22.99], [-0.37, 12.16, 23.79], [-2.11, 7.06, 23.92], [2.65, 12.38, 24.35], [4.64, 10.25, 25.04], [6.17, 9.8, 13.21]]}, "run_times": ["search for forms and paths on the learned potential PET-MAD, 19 runs (127 to 153 atoms): 1 to 3,349 s each on 8 vCPUs (AMD EPYC 9755, AMD EPYC 9845).", "search for forms and paths on the learned potential PET-MAD, 3 runs (151 to 153 atoms): 31 to 1,996 s each on 16 vCPUs (AMD EPYC 9755, Intel Xeon 6975P-C, Intel Xeon Platinum 8259CL).", "force constants on the learned potential PET-MAD, from which DFT's optimiser starts, 5 runs (152 to 153 atoms): 41 to 95 s each on 8 vCPUs (AMD EPYC 9755).", "r²SCAN relaxations of forms, paths and saddles in the DFT code, 6 runs (152 to 153 atoms): 20 to 107 s each on one H100.", "r²SCAN single point, with a search for lower electronic states, in the DFT code, 9 runs (128 to 153 atoms): 56 to 88 s each on one H100.", "PBEsol stresses of the perfect crystal, for its lattice, in the DFT code (1 atoms): 38 s on 16 vCPUs (Intel Xeon).", "PBEsol single point, with a search for lower electronic states, in the DFT code, 8 runs (128 to 153 atoms): 20 to 44 s each on one H100.", "RPBE stresses of the perfect crystal, for its lattice, in the DFT code (1 atoms): 9 s on 16 vCPUs (Intel Xeon).", "RPBE single point, with a search for lower electronic states, in the DFT code, 8 runs (128 to 153 atoms): 21 to 54 s each on one H100.", "r²SCAN relaxations of forms, paths and saddles in the DFT code, 15 runs (128 to 129 atoms): 28 to 3,884 s each on 16 vCPUs (AMD EPYC 9755, Intel Xeon Platinum 8488C).", "r²SCAN relaxations of forms, paths and saddles in the DFT code, in which at least one calculation stopped for want of memory, 2 runs: 559 to 719 s each on 16 vCPUs (AMD EPYC 9755).", "r²SCAN relaxations of forms, paths and saddles in the DFT code, 2 runs (129 atoms): 1,170 to 1,663 s each on 32 vCPUs (AMD EPYC 9755)."]}